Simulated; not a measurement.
{"formula": "NaHgIn", "space_group": "P-6m2", "property": "Bader charges", "method": {"name": "r²SCAN, with Bader's analysis of the density", "program": "our DFT code", "known_error": "In our tests on over 100 crystals, our DFT code's and VASP's mean charges of an element differed by 0.01 e in the median, and by about 0.3 e at most, in perchlorates, where our DFT code's match a calculation with all the electrons."}, "notes": ["A Bader charge is not an oxidation state: in a salt it's usually smaller, and in an alloy it also counts how the atoms share the space.", "Our own script averages the atoms' charges, and gives any maximum of the density on a bond between two like atoms of a non-metal or metalloid to those atoms.", "Electrons between the atoms, as in an electride, count as an atom's unless the density has a maximum there.", "The values leave out spin–orbit coupling."], "values": {"mean_charges_e": {"Na": 0.81, "Hg": -0.68, "In": -0.13}, "mean_basin_volumes_Å3": {"Na": 9.8, "Hg": 33.7, "In": 31.0}}, "structure": {"cell": {"a": 5.018, "c": 3.419}, "sites": [["Na", "1a", 0, 0, 0], ["Hg", "1d", "1/3", "2/3", 0.5], ["In", "1f", "2/3", "1/3", 0.5]], "relaxed_in": "r²SCAN", "starting_structure": "a calculated one from the Open Quantum Materials Database"}, "ground_state": {"method": "r²SCAN", "program": "our DFT code", "energy_above_hull_meV_per_atom": 0, "magnetic_order": "none"}, "run_times": {"this_property": ["Our DFT code, r²SCAN single point with Bader charges (3 atoms, 3,211 k-points): 25 s on 4 vCPUs (Intel Xeon)."]}}